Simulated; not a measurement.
{"material": "amorphous Si₄₅Al₂₃Zn₂₁Ba₁₁ oxide", "family": "silicate glasses and oxynitrides", "design": {"base": "Si", "second": "Al", "second_percent": 23, "third": "Zn", "third_percent": 21, "fourth": "Ba", "fourth_percent": 11, "nitrogen": 0}, "nominal_atomic_percent": {"Al": 8.97, "Ba": 4.29, "O": 61.01, "Si": 17.54, "Zn": 8.19}, "method": "One cell of this glass, which learned potentials quenched from the melt and DFT then relaxed. One cell's values scatter about the glass's. Springs kept the hot anions from pairing. So fast a quench leaves more disorder than a real glass has, and the composition may really crystallise or unmix. VASP then calculated the cells in r²SCAN+rVV10 at one k-point, without spin. A cell counts as relaxed if no force is over 0.15 eV/Å. A learned potential proposes how the ions follow a strain or a field, and directions in which it slides are pinned. That can leave one cell's modulus a fifth too high. The moduli are Voigt's averages, an upper bound. Neighbours are counted within 1.32 times the cation's usual distance to its three nearest anions, and their means are over the cations. The mean bond length averages each kind of bond's median. The formation energy is from the elements' crystals and molecules, whose runs had their own cutoff and k-meshes, with no correction. The electrons' responses are plain r²SCAN's. The spectrum is of independent electrons on a finer mesh, with the empty bands raised by HSE06's shift. Tauc's line is fitted where α is 30,000 to 200,000 per cm, and no gap is given where it ends well below the cells' lowest transitions. The index is at 633 nm, from ε∞ in a finite field, with that spectrum's dispersion.", "check_against_measurements": {"summary": "Against measurements on dense films and bulk glasses of oxides and oxynitrides, this method's mean error, and its root-mean-square error in a change, were: density 1% low and 5% (45 cases); Young's modulus 18% low and 21% (29 cases); index 1% high and 3% (34 cases); dielectric constant κ 3% low and 37% (76 cases); Tauc gap 13% low and 23% (31 cases, and 1 with no value). Over amorphous materials of all sorts, they were 1% high and 2% for 50 bond lengths, and 1% high and 13% for 53 coordination numbers. No formation energy or thermal conductivity was compared.", "properties": {"density": {"bar": "met", "least_change_taken_as_resolved": "12%"}, "Young's modulus": {"bar": "missed, with an error in a change of 21% (23% among films), against a bar of 11% and 64% for predicting no change", "least_change_taken_as_resolved": "26%"}, "refractive index": {"bar": "missed, with an error in a change of 4.1% among films, against a bar of 3.5% and 19% for predicting no change", "least_change_taken_as_resolved": "7%"}, "dielectric constant κ": {"bar": "missed, with an error in a change of 37% (45% among films), against a bar of 15% and 90% for predicting no change", "least_change_taken_as_resolved": "57%"}, "Tauc gap": {"bar": "missed, with an error in a change of 23%, against a bar of 9% and 39% for predicting no change", "least_change_taken_as_resolved": "26%"}, "mean bond length": {"bar": "missed, with an error in a change of 2.7% among films, against a bar of 2% and 22% for predicting no change", "least_change_taken_as_resolved": "4%"}, "mean coordination number": {"bar": "missed, with an error in a change of 13% (15% among films), against a bar of 10% and 69% for predicting no change", "least_change_taken_as_resolved": "17%"}}}, "atoms_in_the_cell": {"Al": 8, "Ba": 5, "O": 59, "Si": 17, "Zn": 8}, "density_g_per_cm3": 3.467, "youngs_modulus_gpa": 71.576, "mean_coordination": 4.447, "mean_bond_length_angstrom": 1.98, "formation_energy_ev_per_atom": -2.872, "static_dielectric_constant": 7.83, "refractive_index": 1.625, "tauc_gap_ev": 5.119, "bulk_modulus_gpa": 57.585, "shear_modulus_gpa": 27.682, "electronic_dielectric_constant": 2.597, "hse06_gap_between_levels_at_gamma_ev": 4.46, "failures": [], "structure_from_the_learned_potential": {"cubic_cell_side_angstrom": 11.144, "positions_angstrom": {"Al": [[7.957, 0.736, 0.16], [4.82, 10.608, 3.0], [1.74, 1.579, 5.386], [2.263, 1.181, 2.168], [3.947, 4.154, 9.338], [1.099, 2.332, 9.071], [4.926, 6.631, 11.097], [8.519, 10.084, 5.718]], "Ba": [[6.257, 3.795, 1.746], [4.834, 4.47, 5.718], [2.476, 9.21, 0.384], [10.147, 9.435, 2.648], [5.538, 9.519, 8.694]], "O": [[9.328, 3.899, 6.552], [2.817, 2.729, 1.505], [8.193, 6.769, 6.952], [0.357, 1.475, 10.39], [4.309, 4.908, 2.995], [6.824, 1.217, 8.432], [4.088, 10.093, 4.596], [5.838, 0.816, 3.386], [1.23, 8.275, 5.926], [5.41, 3.299, 8.983], [0.94, 10.009, 7.759], [3.793, 5.258, 7.978], [3.92, 7.068, 1.378], [5.888, 9.173, 2.568], [3.765, 7.304, 3.944], [8.529, 4.263, 3.38], [3.038, 10.448, 9.497], [4.194, 7.332, 9.573], [9.308, 5.97, 9.448], [1.754, 1.918, 3.675], [3.523, 1.553, 5.599], [0.852, 5.37, 0.18], [6.624, 6.38, 4.806], [9.397, 1.46, 7.727], [6.788, 10.787, 0.803], [1.921, 7.142, 8.256], [8.123, 3.442, 8.856], [6.683, 2.624, 5.041], [10.216, 9.723, 5.623], [8.065, 10.294, 7.374], [8.513, 11.091, 9.794], [0.859, 0.299, 1.574], [5.725, 8.47, 11.139], [5.79, 0.279, 5.978], [8.11, 0.335, 4.758], [1.9, 5.765, 2.496], [4.118, 4.968, 10.879], [8.291, 8.184, 9.212], [9.483, 0.812, 0.991], [9.292, 6.582, 4.473], [0.635, 5.642, 6.546], [7.776, 8.649, 5.048], [10.303, 5.787, 2.138], [3.481, 11.046, 2.034], [2.364, 3.419, 9.567], [8.18, 8.54, 0.986], [4.194, 7.674, 6.957], [7.064, 2.198, 10.875], [10.884, 10.026, 11.006], [11.013, 4.561, 4.295], [0.594, 7.825, 1.48], [3.512, 10.482, 7.045], [10.819, 3.451, 8.735], [6.526, 5.887, 0.272], [10.534, 7.613, 7.749], [2.423, 4.581, 4.95], [1.85, 1.243, 7.937], [0.84, 2.9, 6.136], [1.295, 10.993, 5.347]], "Si": [[9.762, 5.27, 3.578], [6.666, 9.203, 1.066], [4.182, 0.115, 5.78], [6.796, 2.613, 9.311], [8.256, 0.446, 8.27], [0.619, 6.249, 1.558], [0.93, 4.386, 5.523], [3.482, 6.268, 2.703], [9.084, 7.087, 8.279], [2.308, 10.867, 8.167], [6.647, 1.033, 4.767], [0.797, 7.128, 7.1], [7.99, 7.066, 5.346], [0.564, 9.852, 6.179], [9.424, 3.105, 7.914], [10.957, 0.456, 0.339], [3.544, 6.844, 8.184]], "Zn": [[2.576, 3.669, 3.225], [2.419, 4.098, 0.301], [9.37, 9.35, 10.24], [8.365, 3.43, 5.08], [3.266, 8.421, 5.451], [5.706, 7.725, 3.833], [10.853, 4.981, 9.896], [7.935, 6.91, 10.845]]}}, "structure_relaxed_by_dft": {"cubic_cell_side_angstrom": 11.088, "positions_angstrom": {"Al": [[7.906, 0.743, 0.15], [4.798, 10.543, 2.958], [1.737, 1.568, 5.375], [2.266, 1.177, 2.134], [3.9, 4.146, 9.287], [1.063, 2.351, 8.993], [4.912, 6.598, 11.073], [8.462, 9.986, 5.678]], "Ba": [[6.179, 3.727, 1.753], [4.849, 4.348, 5.737], [2.458, 9.136, 0.365], [10.106, 9.538, 2.679], [5.533, 9.503, 8.688]], "O": [[9.272, 3.927, 6.484], [2.809, 2.73, 1.485], [8.141, 6.694, 6.931], [0.325, 1.477, 10.298], [4.276, 4.866, 3.023], [6.781, 1.201, 8.356], [4.057, 10.062, 4.551], [5.818, 0.812, 3.335], [1.222, 8.225, 5.899], [5.319, 3.236, 8.898], [0.95, 9.965, 7.74], [3.796, 5.257, 7.934], [3.894, 7.021, 1.399], [5.887, 9.117, 2.573], [3.762, 7.276, 3.959], [8.489, 4.194, 3.283], [3.051, 10.461, 9.478], [4.15, 7.312, 9.568], [9.276, 5.948, 9.431], [1.756, 1.881, 3.657], [3.529, 1.57, 5.584], [0.904, 5.483, 0.159], [6.583, 6.261, 4.782], [9.344, 1.48, 7.661], [6.733, 10.729, 0.77], [1.902, 7.096, 8.223], [8.019, 3.465, 8.747], [6.702, 2.575, 5.015], [10.161, 9.656, 5.602], [8.036, 10.229, 7.327], [8.479, 11.049, 9.74], [0.856, 0.311, 1.546], [5.705, 8.395, 0.017], [5.795, 0.244, 5.926], [8.1, 0.273, 4.667], [1.876, 5.742, 2.528], [4.119, 4.932, 10.831], [8.198, 8.14, 9.171], [9.431, 0.799, 0.988], [9.24, 6.506, 4.437], [0.584, 5.606, 6.512], [7.705, 8.554, 5.024], [10.248, 5.747, 2.078], [3.478, 10.989, 1.974], [2.293, 3.465, 9.514], [8.178, 8.513, 0.975], [4.191, 7.701, 6.962], [7.024, 2.201, 10.794], [10.838, 9.963, 10.919], [10.956, 4.505, 4.236], [0.593, 7.86, 1.61], [3.508, 10.445, 7.017], [10.733, 3.469, 8.684], [6.498, 5.842, 0.353], [10.466, 7.594, 7.722], [2.41, 4.538, 4.97], [1.851, 1.268, 7.875], [0.786, 2.863, 6.103], [1.301, 10.929, 5.325]], "Si": [[9.706, 5.219, 3.512], [6.65, 9.145, 1.069], [4.18, 0.12, 5.746], [6.727, 2.597, 9.231], [8.225, 0.444, 8.212], [0.621, 6.28, 1.58], [0.897, 4.352, 5.496], [3.458, 6.235, 2.735], [9.019, 7.055, 8.253], [2.313, 10.839, 8.138], [6.645, 0.996, 4.71], [0.773, 7.088, 7.07], [7.94, 6.966, 5.322], [0.564, 9.795, 6.162], [9.35, 3.129, 7.846], [10.902, 0.447, 0.306], [3.532, 6.838, 8.159]], "Zn": [[2.576, 3.637, 3.238], [2.393, 4.129, 0.325], [9.271, 9.278, 10.25], [8.39, 3.37, 4.989], [3.256, 8.398, 5.441], [5.709, 7.65, 3.819], [10.872, 5.005, 9.829], [7.921, 6.816, 10.82]]}}, "run_times": ["melt and quench on the learned potential PET-MAD-S 1.6 (with VASP's single points, to correct its pressure), 6 runs (97 to 103 atoms): 3,583 to 6,607 s each on 4 vCPUs (AMD EPYC, Intel Xeon).", "r²SCAN+rVV10 relaxation in VASP, 6 runs (97 to 103 atoms): 527 to 1,697 s each on 16 vCPUs (AMD EPYC, Intel Xeon).", "r²SCAN response to a field in VASP, 4 runs (97 to 103 atoms): 753 to 1,812 s each on 16 vCPUs (AMD EPYC, Intel Xeon).", "r²SCAN+rVV10 force constants in VASP, 4 runs (97 to 103 atoms): 1,330 to 2,499 s each on 16 vCPUs (AMD EPYC).", "r²SCAN+rVV10 elastic constants in VASP, 6 runs (97 to 103 atoms): 1,496 to 2,224 s each on 16 vCPUs (AMD EPYC, Intel Xeon).", "HSE06 levels in VASP, 4 runs (97 to 103 atoms): 154 to 306 s each on 16 vCPUs (AMD EPYC, Intel Xeon).", "r²SCAN optical spectrum in VASP, 4 runs (97 to 103 atoms): 611 to 901 s each on 16 vCPUs (AMD EPYC, Intel Xeon).", "r²SCAN response to a field in VASP (again, by damped steps, as the Born charges had missed their sum rule) (100 atoms): 1,555 s on 16 vCPUs (Intel Xeon)."]}